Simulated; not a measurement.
{"material": "Pm-3m LuMg(100) on Fd-3m LaRh₂(100)", "family": "joints between two conductors", "design": {"substrate": "LaRh2", "film": "LuMg", "fit": 1}, "method": "One abrupt interface between two stoichiometric slabs in vacuum, at 0 K, with the film strained to the substrate. Indices are on the axes of each space group's standard setting. Each crystal was relaxed beforehand in r²SCAN+rVV10 in VASP. The learned potential PET-MAD ranked its faces and endings, and with D3 chose the arrangement, and but for magnetic metals and some other magnets set the film's thinning and inner displacements and each slab's far face, which DFT holds as they are. r²SCAN+rVV10 in our DFT code (PAW, 480 eV, dipole correction) relaxed up to 6 Å on each side of the interface, and the same atoms of each slab alone, for up to three pairs of endings. The values are those of the pair with the highest work of separation less the cost of its two cuts, which is the potential's less what the bare slabs gain in DFT.", "check_against_measurements": {"summary": "The works were compared with published values for 30 pairs. The 6 pairs of solid elements, whose values rest on estimated surface energies, were 0.27 J/m² off (root mean square), but the 24 of a metal on a carbide, nitride or boride, mostly measured as liquid drops and then raised by 28% (the median by which the solid metals' calculated surface energies exceed their liquids' measured surface tensions), were 1.3 J/m² too high on average, and their differences hardly beat predicting none (1.15 against 1.26 J/m²). The work functions of 41 faces, nearly all of elements, were 0.31 eV off, and 0.11 eV too low on average. Works between other compounds, and the distance, are unchecked. About a fifth of the library was added after this comparison: most of its magnets, ordered alloys and semimetals, every crystal of over 24 atoms, and those with Pr, Nd or a noble gas.", "properties": {"work of separation": {"bar": "missed, with an error in a change of 1.18 J/m², against a bar of 0.45 and 1.44 for predicting no change", "least_change_taken_as_resolved": "1.45 J/m²"}, "contact potential": {"bar": "missed, with an error in a change of 0.41 eV, against a bar of 0.30 and 0.82 for predicting no change", "least_change_taken_as_resolved": "0.45 eV"}}}, "known_limit": "Where our DFT code holds a lanthanide's 4f shell in the core, it uses pslibrary's PAW files with an added f projector. That projector was set by agreement with VASP, so a repeat in VASP isn't wholly independent.", "warnings": ["The 4f electrons of Lu are held in the core, as for a trivalent atom, by pslibrary's PAW files with an added f projector that was set by agreement with VASP.", "Nothing tests how far the two crystals would react in time, or whether this interface could be grown. Other faces, endings or oxygen contents can give very different values."], "substrate": {"formula": "LaRh2", "space_group": "Fd-3m", "lattice_lengths_A": [7.628, 7.628, 7.628], "face": "(100)", "cells_in_the_ending": 1, "outer_planes_before_relaxing": "Rh, La at 1.0 Å, Rh₂ at 1.9 Å, La at 2.9 Å (the cut goes through a plane of Rh₂, and leaves it partly filled, with Rh)", "on_the_relaxed_bare_face": "each element's outermost atom lies at a depth of 0.0 Å for Rh and 0.3 Å for La", "bare_work_function_eV": 3.34}, "film": {"formula": "LuMg", "space_group": "Pm-3m", "lattice_lengths_A": [3.71, 3.71, 3.71], "face": "(100)", "cells_in_the_ending": 1, "outer_planes_before_relaxing": "Lu, Mg at 1.9 Å", "on_the_relaxed_bare_face": "each element's outermost atom lies at a depth of 0.0 Å for Lu and 1.7 Å for Mg", "note": "The lattice lengths are the unstrained crystal's, and the bare levels the strained film's.", "bare_work_function_eV": 3.22}, "fit": "2 cells of LuMg(100) on 1 of LaRh₂(100), with [01-1] along [011], in 29.1 Å² and 37 atoms; the film is strained by +2.8% and +2.8% in the plane and −2.6% along its normal", "values": {"work_of_separation_J_per_m2": 3.79, "shortest_distance_across_A": 2.62, "contact_potential_eV": -0.12}, "standard_errors": {}, "definitions": {"work_of_separation_J_per_m2": "The energy to part the interface into two relaxed slabs, with the film still strained.", "shortest_distance_across_A": "The shortest distance between an atom of the substrate and one of the film.", "contact_potential_eV": "The film's work function less the substrate's, on the bare faces that join."}, "search": ["the learned potential PET-MAD, with D3's dispersion, relaxed 48 placings of 6 pairs of endings, and has a work of separation of 3.92 J/m² for this one", "LaRh₂ ends, before relaxing and in one cell of its face, in Rh, La at 1.0 Å, Rh₂ at 1.9 Å, La at 2.9 Å (the cut goes through a plane of Rh₂, and leaves it partly filled, with Rh)", "LuMg ends, before relaxing and in one cell of its face, in Lu, Mg at 1.9 Å"], "other_endings": ["in the same DFT with LaRh₂ ending in Rh₂, La at 1.0 Å, Rh₂ at 1.9 Å, La at 2.9 Å, which ranks 0.13 J/m² behind: contact potential −0.71 eV and work of separation 3.54 J/m², with a bare work function of 3.93 eV for LaRh₂ and Lu–Rh nearest across (its joined cell's furthest atom, of Lu, moved 0.55 Å)", "in the same DFT with LaRh₂ ending in Rh₂, La at 1.0 Å, Rh₂ at 1.9 Å, La at 2.9 Å and LuMg ending in Mg, Lu at 1.9 Å, which ranks 0.65 J/m² behind: contact potential −0.33 eV and work of separation 3.02 J/m², with a bare work function of 3.93 eV for LaRh₂, a bare work function of 3.60 eV for LuMg and Mg–Rh nearest across (its joined cell's furthest atom, of Mg, moved 1.01 Å)"], "bonding": "shortest distance across 2.62 Å (Mg–Rh, the film's atom first); contacts within 1.17 times their covalent radii and 0.7 Å of both atoms' shortest: Mg–Rh 3.4 per nm² at 2.62 Å, Lu–Rh 27.5 per nm² at 2.66–3.03 Å, Lu–La 3.4 per nm² at 3.05 Å", "structure": {"cell_A": [[5.394, 0.0, 0.0], [0.0, 5.394, 0.0], [0.0, 0.0, 40.32]], "symbols": "Rh La Rh Rh La Rh Rh La Rh Rh La Rh Rh La Rh Rh La Rh Rh La Rh Mg Lu Mg Lu Mg Lu Mg Lu Mg Lu Mg Lu Mg Lu Mg Lu", "substrate_atoms": 21, "positions_from_the_learned_potential_A": [[2.76, 0.98, 7.03], [5.36, 0.09, 7.32], [1.35, 2.64, 8.56], [4.04, 2.66, 8.58], [2.68, 5.23, 9.45], [0.0, 4.08, 10.37], [5.39, 1.34, 10.38], [2.69, 2.6, 11.36], [4.05, -0.0, 12.32], [1.35, -0.0, 12.32], [-0.0, 2.7, 13.28], [2.7, 1.35, 14.23], [2.7, 4.05, 14.23], [5.33, 5.39, 15.16], [1.39, 2.7, 16.15], [4.14, 2.7, 16.08], [2.6, 0.0, 17.02], [0.09, 4.06, 18.16], [0.09, 1.33, 18.16], [3.15, 2.7, 18.69], [1.55, 0.0, 20.03], [1.02, 5.38, 33.29], [1.03, 2.68, 31.47], [1.03, 5.38, 29.67], [1.02, 2.68, 27.9], [1.02, 5.38, 26.1], [0.95, 2.68, 24.35], [1.21, 5.38, 22.6], [0.79, 2.7, 20.67], [3.72, 2.68, 33.29], [3.72, 5.38, 31.47], [3.72, 2.68, 29.67], [3.72, 5.38, 27.9], [3.72, 2.68, 26.1], [3.8, 5.38, 24.34], [3.58, 2.69, 22.48], [4.17, 5.39, 20.56]], "relaxed_positions_A": [[2.76, 0.98, 7.03], [5.36, 0.09, 7.32], [1.35, 2.64, 8.56], [4.04, 2.66, 8.58], [2.68, 5.23, 9.45], [0.0, 4.08, 10.37], [5.39, 1.34, 10.38], [2.69, 2.6, 11.36], [4.05, 0.0, 12.32], [1.35, 0.0, 12.32], [0.0, 2.7, 13.28], [2.7, 1.35, 14.23], [2.7, 4.05, 14.23], [5.36, 5.39, 15.14], [1.39, 2.69, 16.17], [4.12, 2.69, 16.1], [2.65, -0.0, 16.95], [0.06, 4.04, 18.18], [0.06, 1.34, 18.18], [3.06, 2.7, 18.68], [1.53, -0.01, 19.99], [1.03, 5.38, 33.38], [1.03, 2.69, 31.55], [1.03, 5.39, 29.75], [1.03, 2.69, 27.99], [1.03, 5.39, 26.18], [0.93, 2.69, 24.39], [1.22, 5.39, 22.6], [0.75, 2.69, 20.67], [3.73, 2.69, 33.38], [3.73, 5.39, 31.55], [3.73, 2.69, 29.75], [3.73, 5.39, 27.99], [3.73, 2.69, 26.18], [3.81, 5.39, 24.38], [3.55, 2.69, 22.51], [4.13, 5.39, 20.55]], "largest_force_eV_per_A": 0.019}, "run_times": ["structure search with the learned potential PET-MAD and D3 (37 atoms): 101 s on 16 vCPUs (AMD EPYC).", "r²SCAN+rVV10 relaxation of a slab in our DFT code, 5 runs (16 to 37 atoms): 41 to 340 s each on 16 vCPUs (AMD EPYC, Intel Xeon).", "r²SCAN+rVV10 single point of a slab in our DFT code, 5 runs (16 to 37 atoms): 13 to 208 s each on 16 vCPUs (AMD EPYC, Intel Xeon).", "r²SCAN+rVV10 relaxation of a slab in our DFT code, 2 runs (21 atoms): 42 to 54 s each on 16 vCPUs (AMD EPYC).", "r²SCAN+rVV10 single point of a slab in our DFT code, 2 runs (21 atoms): 26 to 33 s each on 16 vCPUs (AMD EPYC)."]}